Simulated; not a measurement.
{"formula": "Mg2In3TiS8", "space_group": "R-3m", "property": "electric field gradients and quadrupole couplings", "method": {"name": "r²SCAN", "program": "dft", "known_error": "In our tests on 74 crystals, none a known magnet or with a U, 83 quadrupole couplings lay typically 10% from the measured ones, but small ones can be far off, and in four salts with nearly degenerate d orbitals Fe's Mössbauer splittings were mostly 1.6 to 3 times too large."}, "notes": ["The gradients are for atoms at rest. Vzz is the tensor's principal value of largest size. A coupling is the size of eQVzz/h, for the isotope's tabulated quadrupole moment Q (Stone, IAEA, INDC(NDS)-0833, 2021). A site's number counts its element's sites in the structure's order.", "Spin–orbit coupling is left out, which can move the gradients at and beside In. In our tests it moved some heavy elements' by next to nothing, and Bi's in Bi₂Se₃ by over half.", "The gradients are those of the magnetic state, whose order, uneven filling of the orbitals or slight distortion can give a site a gradient or an asymmetry that the structure's symmetry forbids. Where it makes a site's atoms differ, the largest is given. An NQR line leaves out the hyperfine field of that order, which would split it.", "The remaining notes are on the crystal's structure and ground state.", "r²SCAN can choose the wrong magnetic order, or give one to a crystal that really has none."], "caution": "The crystal's structure or ground state is in some doubt; see the notes after the results.", "structure": {"cell": {"a": 7.609, "c": 18.368}, "sites": [["Mg", "6c", 0, 0, 0.3759], ["In", "9d", 0.5, 0, 0.5], ["Ti", "3a", 0, 0, 0], ["S", "6c", 0, 0, 0.2423], ["S", "18h", 0.1546, 0.8454, 0.0815]], "relaxed_in": "r²SCAN", "starting_structure": "a calculated one from the Materials Project"}, "values": {"sites": {"Mg": {"Vzz_1e21_V_per_m2": 0.31, "asymmetry": 0.0, "isotope": "25Mg", "quadrupole_coupling_size_MHz": 1.48, "highest_NQR_line_MHz": 0.445}, "In": {"Vzz_1e21_V_per_m2": -2.02, "asymmetry": 0.14, "Vzz_axis": "at 14° to its shortest bond (to S)", "isotope": "115In", "quadrupole_coupling_size_MHz": 37.7, "highest_NQR_line_MHz": 6.28}, "Ti": {"Vzz_1e21_V_per_m2": -7.37, "asymmetry": 0.0, "isotope": "49Ti", "quadrupole_coupling_size_MHz": 44.0, "highest_NQR_line_MHz": 9.43}, "S1": {"Vzz_1e21_V_per_m2": -1.65, "asymmetry": 0.0, "isotope": "33S", "quadrupole_coupling_size_MHz": 2.76, "highest_NQR_line_MHz": 1.38}, "S2": {"Vzz_1e21_V_per_m2": -2.03, "asymmetry": 0.51, "isotope": "33S", "quadrupole_coupling_size_MHz": 3.41, "highest_NQR_line_MHz": 1.78}}}, "ground_state": {"method": "r²SCAN", "program": "dft", "energy_above_hull_meV_per_atom": 33, "magnetic_order": "ferromagnetic", "kind_of_order_is_decided_in_this_method": false}, "notes_on_the_results": {"notes": ["Among the atoms of In, Vzz lies along 3 different directions.", "By Löwdin's projections, In's p orbital along the axis of Vzz holds 0.51 electrons, and the two across it 0.52 each on average. These counts move charge from anions to cations, so they compare only between sites with like neighbours, and to about 0.03 electron. In our tests an imbalance of under 0.2 electron followed the gradient poorly.", "The remaining notes are on the crystal's structure and ground state.", "The magnetic order is undecided, since the lowest states are too close to rank with confidence.", "The gap depends on the order: in r²SCAN and on the same k-points, another state, with opposed spins and no net moment, has a gap that is 0.06 eV wider.", "Without a U, the gap in r²SCAN of a compound with moments on an open d shell can be several times too narrow."]}, "run_times": {"this_property": ["r²SCAN single point with electric field gradients (14 atoms, 128 k-points, spin-polarised): 41 s on 4 vCPUs (AMD EPYC).", "r²SCAN single point (14 atoms, 128 k-points, spin-polarised): 47 s on 4 vCPUs (AMD EPYC).", "Together these used 5.9 vCPU-minutes."]}}